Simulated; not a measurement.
{"formula": "Ag2GeTe2S", "space_group": "Cmc2_1", "property": "self-trapping of a carrier as a small polaron", "of": {"carrier": "electron"}, "method": {"name": "r²SCAN+rVV10 supercell at one k-point, searched from several distortions in PBEsol, with the carrier's self-interaction avoided by taking its energy from an orbital of the distorted, neutral cell and its forces from a run with a twentieth of it", "program": "VASP 6.6.1, with our DFT code for the permittivities", "known_error": "In 34 cases in oxides and halides, of which only three were free holes, it agreed with measurement on whether a carrier traps itself."}, "notes": ["A starting distortion around a single atom was calculated for Ge and Ag, and for no other element.", "The values leave out spin–orbit coupling.", "The remaining notes are on the crystal's structure and ground state.", "r²SCAN+rVV10 puts Cu's and Ag's filled d levels too high, so such a compound's gap is typically 0.6 to 1.1 eV too narrow, and can close."], "structure": {"cell": {"a": 13.102, "b": 7.352, "c": 6.824}, "sites": [["Ag", "8b", 0.1386, 0.1679, 0], ["Ge", "4a", 0, 0.355, 0.4977], ["Te", "8b", 0.1633, 0.1932, 0.3988], ["S", "4a", 0, 0.3616, 0.8517]], "relaxed_in": "r²SCAN+rVV10", "starting_structure": "a calculated one from the Alexandria database"}, "values": {"trapping_energy_eV": 0.0}, "ground_state": {"method": "r²SCAN+rVV10", "program": "our DFT code", "energy_above_hull_meV_per_atom": 59, "magnetic_order": "none"}, "notes_on_the_results": {"notes": ["The supercell has 48 atoms, and its images lie 10.0 Å apart. In that cell, at one mean-value k-point, away from Γ, VASP relaxed three starting distortions with PBEsol, in which none bound the electron, and then the likeliest of them with r²SCAN+rVV10. In r²SCAN+rVV10, at that k-point, the undistorted cell's lowest empty orbital is 36% on Ge, 29% on Te, 23% on S and 13% on Ag, counting only what lies within spheres about the atoms, which would miss much of it if it is s-like.", "No self-trapped electron was found. From the likeliest starting structure it spread too far to count as localised in both functionals, even when the forces that it exerts on the atoms were artificially increased. So the trapping energy is given as 0. A large polaron, wider than the cell, isn't ruled out."]}, "run_times": {"this_property": ["Our DFT code, r²SCAN single point, 2 runs (12 atoms): 17 s (36 k-points) and 28 s (120 k-points) on 4 vCPUs (AMD EPYC).", "Our DFT code, r²SCAN single point with band energies, 2 runs (12 atoms, 72 k-points): 29 s (bands at 22 k-points) and 3.0 min (bands at 86 k-points) on 4 vCPUs (AMD EPYC).", "Our DFT code, r²SCAN DFPT permittivity and Born charges with their ground state (12 atoms, 36 k-points): 4.6 min on 16 vCPUs (AMD EPYC).", "Our DFT code, r²SCAN DFPT Γ-point phonons with their ground state (12 atoms, 36 k-points): 36 min on 16 vCPUs (AMD EPYC).", "pydefect, finite-size charge corrections: 2 s on 4 vCPUs (Intel Xeon)."]}}